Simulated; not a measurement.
{"formula": "ScNiPtSn", "space_group": "F-43m", "property": "relaxed structure and formation energy", "method": {"name": "r²SCAN", "program": "our DFT code", "known_error": "On alloys and other crystals with few anions or none in our tests, it missed measured formation enthalpies by 0.05 eV per atom and volumes by 1.5% on average. Its competing phases and elements may have used any of our builds. Put on one zero, their energies agreed within 0.13 meV per atom in nine of ten, but about one magnetic run in fifty ended in another state."}, "notes": ["A learned potential took the relaxation's first steps, and DFT finished it. No distortion of lower symmetry was looked for, except any that an order of spins or orbitals brings, so the crystal may be unstable against one.", "The values with spin–orbit coupling rest on a further run, with no atom moved. All the others leave it out. In our tests on six compounds, our DFT code and VASP differed by 0.01 eV per atom on average in the coupling's effect on the formation energy.", "The hull is built from a list of measured and predicted phases of these elements, in the same method. Most of those were relaxed by a learned potential and then loosely by DFT, which in a few left the potential's cell as it was.", "In our tests the cohesive energies of 22 transition metals missed by 0.4 eV per atom on average, and a compound carries its elements' errors in proportion.", "The states at the Fermi level are averaged over about 0.1 eV.", "The formation energy is relative to hcp Sc (ferromagnetic in r²SCAN, unlike the real metal; the moments lower that metal by about 40 meV per Sc atom), ferromagnetic fcc Ni, fcc Pt and grey Sn.", "Our list of phases has no other structure of this formula, so none was compared.", "r²SCAN puts grey tin, the reference for Sn, about 0.1 eV per atom too far below white tin, the metal (against the real difference in Mehl et al., arXiv:2010.07168). So a metal's formation energy can be about 0.1 eV too high for each Sn atom, as our fit to measured intermetallics also finds, with a wide scatter. That changes its energy above the hull only where elemental Sn is a competing phase."], "values": {"formation_energy_eV_per_atom": -0.735, "energy_above_hull_meV_per_atom": 96, "cohesive_energy_eV_per_atom": 5.14, "band_gap_eV": 0.0, "states_at_fermi_level_per_eV_per_atom": 0.53, "unenhanced_sommerfeld_coefficient_mJ_per_K2_per_mol_of_atoms": 1.25, "density_g_per_cm3": 10.53, "volume_Å3_per_atom": 16.46, "magnetic_order": "none", "formation_energy_with_spin_orbit_eV_per_atom": -0.719, "band_gap_with_spin_orbit_eV": 0.0, "states_at_fermi_level_with_spin_orbit_per_eV_per_atom": 0.53, "dimensions_of_bonding": 3, "is_polar": false, "nearest_neighbours_Å": {"Ni–Sn": 2.78, "Sc–Ni": 2.78, "Sc–Pt": 2.78}, "neighbours": {"Sc": "4 Ni at 2.78 Å, 4 Pt at 2.78 Å and 6 Sn at 3.20 Å", "Ni": "4 Sn at 2.78 Å, 4 Sc at 2.78 Å and 6 Pt at 3.20 Å", "Pt": "4 Sc at 2.78 Å, 4 Sn at 2.78 Å and 6 Ni at 3.20 Å", "Sn": "4 Ni at 2.78 Å, 4 Pt at 2.78 Å and 6 Sc at 3.20 Å"}, "lowest_mixture_of_other_formulas": [{"formula": "ScPtSn", "space_group": "F-43m", "share_of_atoms": 0.75, "formation_energy_eV_per_atom": -1.107, "structure_is_from": "OQMD"}, {"formula": "Ni", "share_of_atoms": 0.25}], "energy_above_that_mixture_meV_per_atom": 96}, "structure": {"cell": {"a": 6.409}, "sites": [["Sc", "4a", 0, 0, 0], ["Ni", "4c", 0.25, 0.25, 0.25], ["Pt", "4d", 0.75, 0.75, 0.75], ["Sn", "4b", 0.5, 0.5, 0.5]], "relaxed_in": "r²SCAN", "before_relaxation": {"source": "a calculated one from the Open Quantum Materials Database", "space_group": "F-43m", "cell": {"a": 6.458}, "sites": [["Sc", "4a", 0, 0, 0], ["Ni", "4c", 0.25, 0.25, 0.25], ["Pt", "4d", 0.75, 0.75, 0.75], ["Sn", "4b", 0.5, 0.5, 0.5]]}}, "notes_on_the_results": {"notes": ["The ScPtSn in the mixture lies 28 meV per atom below a measured form, which is in space group P-62c (COD 7222598).", "No lower state came from starting with parallel or opposed spins."]}, "run_times": {"relaxation_and_ground_state": ["The learned potential PET-OMat, first guess at the structure, which DFT may not use (4 atoms): 7 s on 4 vCPUs (Intel Xeon).", "Our DFT code, r²SCAN single point, 7 runs: from 5 s (4 atoms, 5×5×5 k-mesh, spin-polarised) to 16 s (8 atoms, 256 k-points, spin-polarised, light settings) on 4 vCPUs (AMD EPYC), summing to 61 s.", "Our DFT code, r²SCAN relaxation, 2 runs (4 atoms): 8 s (8×8×8 k-mesh, 5 steps) and 14 s (15×15×15 k-mesh, 2 steps) on 4 vCPUs (AMD EPYC).", "Our DFT code, r²SCAN single point with band energies (4 atoms, 9×9×9 k-mesh, bands at 132 k-points): 9 s on 4 vCPUs (AMD EPYC).", "Our DFT code, r²SCAN single point with density of states (4 atoms, 13×13×13 k-mesh): 10 s on 4 vCPUs (AMD EPYC).", "Our DFT code, r²SCAN+SOC single point with density of states (4 atoms, 13×13×13 k-mesh): 14 s on 16 vCPUs (AMD EPYC).", "Together these used 11 vCPU-minutes."]}}